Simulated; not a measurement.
{"formula": "Cs2TiS3", "space_group": "Cmcm", "property": "relaxed structure and formation energy", "method": {"name": "r²SCAN+rVV10", "program": "dft"}, "notes": ["A learned potential took the relaxation's first steps, and DFT finished it. No distortion of lower symmetry was looked for, except any that an order of spins or orbitals brings, so the crystal may be unstable against one.", "The hull is built from a list of measured and predicted phases of these elements, in the same method. Most of those were relaxed by a learned potential and then loosely by DFT, which in a few left the potential's cell as it was.", "In our tests the cohesive energies of 22 transition metals missed by 0.4 eV per atom on average, and a compound carries its elements' errors in proportion.", "A label such as S1 counts that element's sites, in the structure's order.", "The formation energy is relative to bcc Cs, ω-Ti (lower in r²SCAN+rVV10 than its usual form) and orthorhombic S₈.", "The relaxed crystal is itself among the listed phases, one from the Materials Project.", "The gap in r²SCAN+rVV10 is typically 20 to 30% too narrow, by our tests."], "values": {"formation_energy_eV_per_atom": -1.66, "energy_above_hull_meV_per_atom": 0, "cohesive_energy_eV_per_atom": 4.28, "band_gap_eV": 1.53, "gap_is_direct": true, "least_direct_gap_eV": 1.53, "density_g_per_cm3": 3.7, "volume_Å3_per_atom": 30.64, "magnetic_order": "none", "dimensions_of_bonding": 3, "is_polar": false, "nearest_neighbours_Å": {"Ti–S": 2.23, "Cs–S": 3.47}, "neighbours": {"Cs": "7 S at 3.47 to 3.80 Å [1 more S at 4.55 Å]", "Ti": "5 S (1 at 2.23 and 4 at 2.40 Å) [TiS₅ square pyramid]", "S1": "1 Ti at 2.23 Å and 6 Cs (2 at 3.60 and 4 at 3.80 Å)", "S2": "2 Ti at 2.40 Å (96° apart) and 4 Cs (2 at 3.47 and 2 at 3.49 Å)"}, "shortest_distances_of_other_pairs_Å": {"Ti–Ti": 3.56, "Cs–Cs": 3.87}, "lowest_mixture_of_other_formulas": [{"formula": "Cs4TiS4", "space_group": "P4_2/nmc", "share_of_atoms": 0.664, "formation_energy_eV_per_atom": -1.584, "structure_is_from": "Alexandria"}, {"formula": "CsTi3S6", "space_group": "P-31m", "share_of_atoms": 0.286, "formation_energy_eV_per_atom": -1.639, "structure_is_from": "our own calculations"}, {"formula": "Cs4Ti3S14", "space_group": "C2/c", "share_of_atoms": 0.05, "formation_energy_eV_per_atom": -1.217, "structure_is_from": "the Materials Project"}], "energy_above_that_mixture_meV_per_atom": -78}, "structure": {"cell": {"a": 12.481, "b": 9.032, "c": 6.523}, "sites": [["Cs", "8g", 0.1552, 0.1609, 0.25], ["Ti", "4c", 0, 0.5786, 0.25], ["S", "4c", 0, 0.8254, 0.25], ["S", "8e", 0.3712, 0, 0]], "relaxed_in": "r²SCAN+rVV10", "before_relaxation": {"source": "a calculated one from the Materials Project", "space_group": "Cmcm", "cell": {"a": 12.66, "b": 9.114, "c": 6.563}, "sites": [["Cs", "8g", 0.1557, 0.1611, 0.25], ["Ti", "4c", 0, 0.5781, 0.25], ["S", "4c", 0, 0.8233, 0.25], ["S", "8e", 0.373, 0, 0]]}}, "notes_on_the_results": {"notes": ["Through its 5 S, Ti shares edges with 2 Ti. That count leaves out Cs.", "No other structure of this formula was found to lie lower.", "No moments survive from a start with parallel spins.", "The band gap is direct, at the zone-boundary point k = (1, 0, 0). Here k is in the reciprocal axes of the conventional cell."], "on_the_method": {"known_error": "On compounds with a large volume per atom in our tests, it missed measured formation enthalpies by 0.06 eV per atom and volumes by 1.7% on average. Its competing phases and elements may have used any of our builds. Put on one zero, their energies agreed within 0.13 meV per atom in nine of ten, but about one magnetic run in fifty ended in another state."}}, "run_times": {"relaxation_and_ground_state": ["The learned potential PET-MAD, first guess at the structure, which DFT may not use (12 atoms): 11 s on 4 vCPUs (Intel Xeon).", "r²SCAN+rVV10 single point, 2 runs (12 atoms): 17 s (24 k-points, spin-polarised) and 23 s (96 k-points) on 4 vCPUs (Intel Xeon).", "r²SCAN+rVV10 relaxation (12 atoms, 24 k-points, 5 steps): 20 s on 4 vCPUs (Intel Xeon).", "r²SCAN+rVV10 single point with band energies (12 atoms, 36 k-points, bands at 51 k-points): 13 s on 16 vCPUs (Intel Xeon).", "r²SCAN+rVV10 single point with band energies (12 atoms, 36 k-points, bands at 4 k-points): 13 s on 4 vCPUs (Intel Xeon).", "Together these used 9.1 vCPU-minutes."]}}